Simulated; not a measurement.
{"formula": "K3PdF6", "space_group": "P2_1/c", "property": "electric field gradients and quadrupole couplings", "method": {"name": "r²SCAN", "program": "dft", "known_error": "In our tests on 74 crystals, none a known magnet or with a U, 83 quadrupole couplings lay typically 10% from the measured ones, but small ones can be far off, and in four salts with nearly degenerate d orbitals Fe's Mössbauer splittings were mostly 1.6 to 3 times too large."}, "notes": ["The gradients are for atoms at rest. Vzz is the tensor's principal value of largest size. A coupling is the size of eQVzz/h, for the isotope's tabulated quadrupole moment Q (Stone, IAEA, INDC(NDS)-0833, 2021). A site's number counts its element's sites in the structure's order.", "The gradients are those of the magnetic state, whose order, uneven filling of the orbitals or slight distortion can give a site a gradient or an asymmetry that the structure's symmetry forbids. Where it makes a site's atoms differ, the largest is given. An NQR line leaves out the hyperfine field of that order, which would split it.", "The remaining notes are on the crystal's structure and ground state.", "r²SCAN can choose the wrong magnetic order, or give one to a crystal that really has none."], "caution": "The crystal's structure or ground state is in some doubt; see the notes after the results.", "values": {"sites": {"K1": {"Vzz_1e21_V_per_m2": -1.78, "asymmetry": 0.62, "Vzz_axis": "towards a neighbouring F", "isotope": "39K", "quadrupole_coupling_size_MHz": 2.6, "highest_NQR_line_MHz": 1.38}, "K2": {"Vzz_1e21_V_per_m2": -1.21, "asymmetry": 0.72, "Vzz_axis": "at 28° to its shortest bond (to F)", "isotope": "39K", "quadrupole_coupling_size_MHz": 1.76, "highest_NQR_line_MHz": 0.952}, "Pd": {"Vzz_1e21_V_per_m2": null}, "F1": {"Vzz_1e21_V_per_m2": 16.0, "asymmetry": 0.04}, "F2": {"Vzz_1e21_V_per_m2": 8.51, "asymmetry": 0.12}, "F3": {"Vzz_1e21_V_per_m2": 16.6, "asymmetry": 0.02}}}, "structure": {"cell": {"a": 6.11, "b": 6.499, "c": 10.524, "beta": 125.08}, "sites": [["K", "2a", 0, 0, 0], ["K", "4e", 0.2257, 0.0601, 0.7478], ["Pd", "2d", 0.5, 0, 0.5], ["F", "4e", 0.1997, 0.1716, 0.461], ["F", "4e", 0.2476, 0.7275, 0.4271], ["F", "4e", 0.3901, 0.0483, 0.2869]], "relaxed_in": "r²SCAN", "starting_structure": "a calculated one from the Alexandria database"}, "ground_state": {"method": "r²SCAN", "program": "dft", "energy_above_hull_meV_per_atom": 8, "magnetic_order": "ferromagnetic", "kind_of_order_is_decided_in_this_method": false}, "notes_on_the_results": {"notes": ["In 10²¹ V/m², Vzz comes out as −19.0 (asymmetry 0.10) at Pd. That isn't given as a value, since it's what is left of large parts that cancel, on which our codes have disagreed.", "The remaining notes are on the crystal's structure and ground state.", "The magnetic order is undecided, since the lowest states are too close to rank with confidence.", "The gap depends on the order: in r²SCAN and on the same k-points, another state, with opposed spins and no net moment, has a gap that is 0.10 eV wider.", "Without a U, the gap in r²SCAN of a compound with moments on an open d shell can be several times too narrow."]}, "run_times": {"this_property": ["r²SCAN single point with electric field gradients (20 atoms, 108 k-points, spin-polarised): 39 s on 16 vCPUs (Intel Xeon)."]}}